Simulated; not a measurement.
{"formula": "LaSc2Co", "space_group": "P4/mmm", "property": "magnetic ground state among collinear orders", "method": {"name": "r²SCAN", "program": "dft", "known_error": "On metals of V to Ni other than oxides and halides in our tests, it told rightly whether a magnet has a net moment or is an antiferromagnet in 82 of 96, made strong magnets' net moments 14% too large on average, and gave moments to 13 of 22 that have no magnetic order. Its competing phases and elements may have used any of our builds. Put on one zero, their energies agreed within 0.13 meV per atom in nine of ten, but about one magnetic run in fifty ended in another state."}, "notes": ["The moments are spins alone, and a site's is that within a sphere whose radius is about 0.4 of its atom's shortest bond.", "The polarisation is averaged over about 0.1 eV.", "Moments that are too large can reverse the polarisation's sign, as they do in iron.", "r²SCAN puts the magnetic metals Cr, Fe and Co too low in energy beside many of their compounds, so one that has been made can seem unstable, most of all where that element is among its competing phases.", "In our tests r²SCAN made most magnetic metals' net moments too large, a few by over half. A weak moment can be several times too large, and even a large one may not be real."], "caution": "Some of these results are doubtful; see the notes after them.", "structure": {"cell": {"a": 3.246, "c": 8.752}, "sites": [["La", "1a", 0, 0, 0], ["Sc", "2h", 0.5, 0.5, 0.3296], ["Co", "1b", 0, 0, 0.5]], "relaxed_in": "r²SCAN", "starting_structure": "a calculated one from the Alexandria database"}, "values": {"magnetic_order": "ferrimagnetic", "kind_of_order_is_decided_in_this_method": true, "net_moment_μB_per_formula_unit": 0.27, "magnetisation_T": 0.034, "site_moments_μB": {"La": -0.1, "Sc": -0.2, "Co": 1.38}, "spin_polarisation_at_fermi_level_percent": 17, "list_of_orders": [{"order": "parallel spins on Co", "energy_meV_per_magnetic_atom": 0}, {"order": "spins opposed in none of the Co–Co pairs at 3.25 Å, none at 4.59 Å and half at 8.75 Å", "energy_meV_per_magnetic_atom": 13.4}, {"order": "spins opposed in none of the Co–Co pairs at 3.25 Å, none at 4.59 Å and all at 8.75 Å", "energy_meV_per_magnetic_atom": 25}, {"order": "spins opposed in half of the Co–Co pairs at 3.25 Å, all at 4.59 Å and none at 8.75 Å", "energy_meV_per_magnetic_atom": 119}, {"order": "spins opposed in all of the Co–Co pairs at 3.25 Å, none at 4.59 Å and all at 8.75 Å", "energy_meV_per_magnetic_atom": 190}]}, "ground_state": {"method": "r²SCAN", "program": "dft", "energy_above_hull_meV_per_atom": 29}, "notes_on_the_results": {"notes": ["By their coarse meshes of k-points, the list's energies can be several meV off.", "The sites' moments are largely cancelled by an opposed spin that is spread over the other atoms and between them.", "This is the lowest state found from nine collinear starts. The list's distances and energies, per Co, are from rougher runs with fewer k-points, on the structure relaxed from parallel spins. With the full k-points, and relaxed only where that promised a gain, the best other state of short period whose large spins aren't parallel (spins opposed in none of the pairs at 3.25 Å, none at 4.59 Å and all at 8.75 Å) lies 14.1 meV per Co higher. An order that turns over less often, as with two layers up and two down, or unevenly, as with one spin in four, lies closer to parallel spins, at +9.4 meV per Co with the full k-points, but isn't counted as the best other state. The list leaves out further states, from +125 up."]}}